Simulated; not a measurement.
{"formula": "SrO3", "space_group": "Aea2", "property": "point defect", "of": {"defect": "C on O's site", "site_is_one_of": [["O", "4a", 0, 0, 0.4729], ["O", "8b", 0.1199, 0.1432, 0.6168]]}, "method": {"name": "r²SCAN supercell at one k-point, searched from several starting structures in PBEsol, corrected for its size, and set against HSE06's band edges", "program": "VASP 6.6.1, with our DFT code for the band edges and the permittivity, and pydefect 0.10.1 for the correction", "known_error": "Twenty-four acceptors' levels were 0.26 eV from measured ones on average, and mostly too deep; formation energies were 0.5 eV off for Schottky and Frenkel pairs, nearly all in halides, and a like calculation of neutral oxygen vacancies was 0.8 eV off."}, "notes": ["Charges from 0 to −2 were calculated, in a supercell of 64 atoms whose images lie 10.6 Å apart. There, at one mean-value k-point, away from Γ, VASP relaxed twelve defect structures with PBEsol, and then, with r²SCAN, the best at each charge that the defect held. A relaxation stops, often at its first step in the second functional, once it is predicted to gain under 4 meV more in the first or 8 meV in the second, and that gain is counted. One that runs out of steps may have up to 50 meV left. The size correction (after Kumagai and Oba) uses a static permittivity of 6.2 to 13.3 by axis.", "Only the nearest neighbours are listed, so longer bonds may be left out.", "The remaining notes are on the crystal's structure and ground state.", "The gap in r²SCAN is typically 20 to 30% too narrow, by our tests."], "caution": "Some of these results are doubtful; see the notes after them.", "structure": {"cell": {"a": 5.862, "b": 6.533, "c": 5.952}, "sites": [["Sr", "4a", 0, 0, 0], ["O", "4a", 0, 0, 0.4729], ["O", "8b", 0.1199, 0.1432, 0.6168]], "relaxed_in": "r²SCAN", "starting_structure": "a calculated one, made by putting other elements into a structure from the Materials Project or the Crystallography Open Database and relaxing it with the learned potential PET-OMat"}, "values": {"stable_charges": null, "transition_levels": null, "formation_energy_with_fermi_level_at_valence_band_top_eV": null, "formation_energy_with_fermi_level_in_mid_gap_eV": null}, "ground_state": {"method": "r²SCAN", "program": "our DFT code", "energy_above_hull_meV_per_atom": 71, "magnetic_order": "none"}, "notes_on_the_results": {"notes": ["The band edges are HSE06's, by our DFT code, 4.5 eV apart. Aligned by the mean electrostatic potential, HSE06's valence-band top lies 0.91 eV below r²SCAN's, and its conduction-band bottom 0.73 eV above r²SCAN's, whose gap is 2.84 eV with the supercell's settings. Unless it is said below, a deep level stays put while those edges move, so its depth changes by that edge's shift.", "The defect's levels aren't settled, since at a charge of 0 and −1 a run didn't finish or didn't settle, and at a charge of −2 the whole cell rearranged. Started from the same rearrangement, the perfect supercell gains nothing that matters in PBEsol, so the rearrangement is the defect's own, and reaches too far for this cell.", "The study goes on without counting those runs of the defect, so none of the numbers below is settled. As the Fermi level rises through the gap, the defect's charge goes from 0 to −1, then −2. (0/−1) isn't settled: at a charge of 0, a state that holds its hole may be missing. (−1/−2) lies 2.34 eV above the valence-band top and 2.14 eV below the conduction-band bottom: its hole traps itself on and around one C (one with 2 O neighbours). That comes from the closed shell's own orbital, counted from the band edge, which avoids the self-interaction that spreads such a carrier. This level moves with that edge, so HSE06's shift is no part of its depth. In our tests a carrier that spreads this far over its neighbours came out 0.2 to 0.3 eV too deep in a cell of the usual size. It isn't known whether the defect can turn positive.", "At a charge of −2, it has 2 O at 1.30 Å, where O had 1 O at 1.45 Å, and lies 0.6 Å off the site, and one O atom has moved 1.8 Å towards the defect's site. At a charge of −1 the defect has the trapped hole. 33% of its orbital is on one C, with 49% in all on two O nearby. The C's 2 bonds to O, of 1.30 Å, shorten by 0.05 Å. The angle between those two bonds opens from 116° to 130°.", "Formation energy, not settled: 4.27 eV with the Fermi level in mid-gap (6.26 eV or less at the valence-band top and −0.11 eV at the conduction-band bottom), with chemical potentials, counted from the elements at 0 K, of −6.03 eV for C and 0.00 eV for O, in equilibrium with solid SrO₂ from OQMD and solid SrCO₃ from the Materials Project. By these energies the crystal can't form from O₂ at 1000 K and 1 bar (−1.10 eV for O), so, of the growths that its competing phases allow, the one that needs the least of that gas is taken, whether or not it is the best. Where the energy is below zero, the defect would form until it had moved the Fermi level. These energies put the crystal 64 meV per atom above its competing phases of other formulas, so it is taken as level with them, which narrows the chemical potentials' range or fixes them.", "At a charge of −1 the defect can capture an electron from the conduction-band bottom, which frees 2.14 eV. Its luminescence isn't settled, since its levels aren't, so these numbers are only for information. The atoms then move, by 3.6 amu^½ Å in mass-weighted distance, and give 1.32 eV to phonons, so the emission peaks at 0.82 eV. Of that relaxation, 0.46 eV is the correction for the cell's size, mostly for the ions' polarisation beyond it. The motion and its forces are only those within the cell. By the forces that set off that motion, the phonons' mean energy is 99 meV, and so the Huang–Rhys factor is 13. That makes the band 0.85 eV wide at half its height in the cold, and 0.87 eV at 300 K. The two states' parabolas cross 0.13 eV up, which is the classical barrier to capture without light. Any error in HSE06's gap passes into these energies.", "At a charge of 0, −1 and −2 at least one starting structure didn't settle, or rearranged the whole cell, and is left out. It didn't settle on every site, so a lower one may have been missed.", "These further numbers aren't settled. By r²SCAN's own states, at 0, −1 and −2, without the trapped one, (0/−1) lies 1.15 eV inside the valence band."]}, "run_times": {"this_property": ["Our DFT code, r²SCAN single point (8 atoms, 96 k-points): 3 s on 4 vCPUs (AMD EPYC 9R45).", "Our DFT code, HSE06 single point (8 atoms, 108 k-points): 20 s on 16 vCPUs (AMD EPYC).", "Our DFT code, r²SCAN single point with band energies (8 atoms, 245 k-points, bands at 4 k-points): 8 s on 4 vCPUs (Intel Xeon 6975P-C).", "Our DFT code, r²SCAN DFPT Γ-point phonons, permittivity and Born charges with their ground state (8 atoms, 128 k-points, further k-points of its own for the field's response): 54 s on 4 vCPUs (Intel Xeon 6975P-C).", "pydefect, finite-size charge corrections, 22 runs: 2 to 3 s each on 4 vCPUs, summing to 50 s.", "Its runs, timed or not, include those on the perfect crystal, and any on an element, but not those behind its hull of competing phases."]}}